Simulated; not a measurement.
{"reaction": "Ta(tBu)F4 → TaHF4 + Me2C=CH2", "what": "β-Hydride elimination from tBu in (tert-butyl)tetrafluorotantalum, in the gas", "ligands": {"tBu": "tert-butyl"}, "about": "Each species is calculated as one uncharged molecule in vacuum, in its lowest form found, whatever its form in a real solid, liquid or vapour. Molecules are chosen to fill series, and some have never been made.", "series": ["β-Hydride elimination from X in TaF4X, in the gas"], "method": {"program": "The DFT code, in Gaussian basis sets, with all electrons and scalar relativity (X2C).", "structures": "Shapes, conformers and spins were searched with the learned potential OrbMol-v2. The lowest few of each spin were then relaxed in PBE0-D3(BJ), which also gave the harmonic vibrations. That used x2c-TZVPPall on C and H, and the energies' basis on other atoms.", "energies": "Single points on those structures, each with a search for lower electronic states, in x2c-TZVPPall (quadruple zeta from K on) with added diffuse functions, and with no counterpoise correction. Open shells are unrestricted, and so is a singlet where that lowers it. Each species has the spin that is lowest in ωB97M-V, which is the main method. ωB97M(2) is a double hybrid.", "CCSD(T)": "On restricted Hartree–Fock orbitals, in x2c-TZVPPall, plus MP2's change on going to x2c-QZVPPall with added diffuse functions. Hf to Hg instead have cc-pwCVTZ-PP and cc-pwCVQZ-PP, with core potentials. The valence is correlated, with any shells just under it, and the rest is frozen. It isn't extrapolated to a complete basis.", "thermal_terms": "An ideal gas at 1 bar, of rigid rotors with PBE0-D3(BJ)'s unscaled harmonic vibrations. The entropy of modes under about 100 cm⁻¹ is damped by Grimme's formula. Only one conformer counts, so entropies and free energies of floppy molecules are rough. All the methods share these terms, and the spin–orbit shift.", "charges_and_bond_orders": "Intrinsic charges and spin populations come from the DFT code's own form of intrinsic atomic orbitals, and bond orders are Wiberg–Mayer indices in similar orbitals.", "spin_orbit_coupling": "Its shift is that of self-consistent two-component PBE0, in a triple-zeta basis with spin–orbit core potentials on heavy atoms. A light degenerate radical has its first-order lowering instead, and a free F, Cl or Br atom has its hydride's shift plus that lowering (an atom's from the DFT code's built-in PBE atom)."}, "check_against_measurements": "This kind of step is unchecked, as the check had no such case. On 16 measured enthalpies of reductive elimination (of H2, CH4, SiH4 or a halogen, mostly from groups 13 and 14), ωB97M-V is off by a mean of 11 kJ/mol (3.7%), and passes the marks that were set beforehand.", "check_of_the_search": "Of 139 random reactions that were searched again, with 2.5 times the effort and other random starts, 0 of 263 species and 2 of 32 saddles came out over 4 kJ/mol lower. The largest fall in a barrier was 41 kJ/mol (13%). The reaction enthalpies moved by a mean of 0.1 kJ/mol (0.04%). That leaves out 1 whose repeat hadn't ended.", "products_less_reactants": {"enthalpy_at_298_K_kJ_per_mol": {"ωB97M-V": 114.9, "PBE0-D3(BJ)": 122.8, "r²SCAN-D4": 120.4, "ωB97M(2)": 122.1, "CCSD(T)": 118.5}, "agreement": "The 5 values agree on its sign. They span 8 kJ/mol, or 7% of ωB97M-V's.", "its_parts_kJ_per_mol": {"ωB97M-V electronic energy": 128.8, "spin–orbit shift": 0.3, "PBE0-D3(BJ) zero-point energy": -13.9, "heating to 298 K": -0.3}, "PBE0-D3(BJ)_entropy_at_298_K_J_per_mol_K": 167, "ωB97M-V_Gibbs_energy_at_1_bar_kJ_per_mol": {"298 K": 65, "500 K": 30, "700 K": -5}, "D3(BJ)_dispersion's_part_of_PBE0's_value_kJ_per_mol": 17.0}, "barrier": {"path": "One step, in the reactant's spin, in which a hydrogen moves from the ligand's β carbon to the centre, through a four-membered ring. No other mechanism was searched, and one may be faster.", "search": "It's the lowest found in 16 tries with the learned potential OrbMol-v2, refined in PBE0-D3(BJ). Only the potential's own saddle, which lies close by, was followed downhill to both sides.", "check_against_measurements": "This reaction counts as unchecked, as the check had too few cases like it. A check on 9 measured activation energies (of β-hydride elimination from alkyls of B, Al and Ga, and of the decay of SiH4, Si2H6 and GeH4) missed its marks, as only 5 gave a saddle in PBE0. With ωB97M-V added for such saddles, 9 of the same cases give one, and ωB97M-V is off by a mean of 10 kJ/mol (6.3%), and most on Si2H6, whose saddle lies under its products. Its changes between like molecules are 83% off, and too few are clear for a verdict.", "from_the_separate_reactants_to_the_saddle_without_tunnelling": {"enthalpy_at_298_K_kJ_per_mol": {"ωB97M-V": 132.5, "PBE0-D3(BJ)": 133.5, "r²SCAN-D4": 128.1, "ωB97M(2)": 134.9, "CCSD(T)": 136.8}, "agreement": "The 5 values agree on its sign. They span 9 kJ/mol, or 7% of ωB97M-V's.", "its_parts_kJ_per_mol": {"ωB97M-V electronic energy": 142.7, "spin–orbit shift": 0.6, "PBE0-D3(BJ) zero-point energy": -8.7, "heating to 298 K": -2.1}, "PBE0-D3(BJ)_entropy_at_298_K_J_per_mol_K": -16, "ωB97M-V_Gibbs_energy_at_1_bar_kJ_per_mol": {"298 K": 137, "500 K": 140, "700 K": 144}, "D3(BJ)_dispersion's_part_of_PBE0's_value_kJ_per_mol": -0.1}, "saddle_in_PBE0-D3(BJ)": {"imaginary_wavenumber_cm⁻¹": 514, "breaking": [{"bond": "C–H", "length_Å": 1.581, "order": 0.33}, {"bond": "Ta–C", "length_Å": 2.481, "order": 0.37}], "forming": [{"bond": "Ta–H", "length_Å": 1.801, "order": 0.52}], "moving_hydrogen's_intrinsic_charge_e": -0.1, "centre's_intrinsic_charge_e": 2.0, "atoms_Å": "Ta 0.000 0.000 0.000; C 1.823 2.088 -1.684; C 1.813 0.586 -1.590; C 2.510 -0.055 -0.579; C 1.501 -0.139 -2.872; H 2.049 2.562 -0.728; H 2.585 2.400 -2.407; H 0.866 2.473 -2.041; H 2.845 -1.077 -0.717; H 3.077 0.527 0.140; H 1.599 -0.558 0.611; H 1.501 -1.222 -2.747; H 0.532 0.162 -3.275; H 2.254 0.118 -3.625; F -1.482 -0.362 1.081; F -0.856 0.885 -1.426; F 0.488 1.459 1.069; F 0.021 -1.758 -0.647"}}, "rates": {"method": "Transition-state theory for this one path, with no tunnelling or recrossing. It's capped where the step or its reverse would outrun the collisions of hard spheres 5 Å across. It's the forward rate alone, in the high-pressure limit, so a small molecule at a reactor's pressure can be far slower, and a surface far faster. The rates aren't checked against measurements, and an error of 10 kJ/mol changes one 8-fold at 300 °C. The methods share their entropies, whose error can be tenfold too, and isn't in the spread.", "200 °C": {"log10_of_the_rate_per_s": {"ωB97M-V": -2.4, "PBE0-D3(BJ)": -2.5, "r²SCAN-D4": -2.0, "ωB97M(2)": -2.7, "CCSD(T)": -2.9}, "spread_across_methods_in_powers_of_ten": 1.0, "in_ωB97M-V": {"set_by": "the saddle", "ΔH_kJ_per_mol": 131, "log10_of_the_prefactor_of_exp(−ΔH/RT)_per_s": 12.1}}, "300 °C": {"log10_of_the_rate_per_s": {"ωB97M-V": 0.2, "PBE0-D3(BJ)": 0.1, "r²SCAN-D4": 0.6, "ωB97M(2)": 0.0, "CCSD(T)": -0.2}, "spread_across_methods_in_powers_of_ten": 0.8, "in_ωB97M-V": {"set_by": "the saddle", "ΔH_kJ_per_mol": 131, "log10_of_the_prefactor_of_exp(−ΔH/RT)_per_s": 12.1}}, "400 °C": {"log10_of_the_rate_per_s": {"ωB97M-V": 2.0, "PBE0-D3(BJ)": 2.0, "r²SCAN-D4": 2.4, "ωB97M(2)": 1.9, "CCSD(T)": 1.7}, "spread_across_methods_in_powers_of_ten": 0.7, "in_ωB97M-V": {"set_by": "the saddle", "ΔH_kJ_per_mol": 130, "log10_of_the_prefactor_of_exp(−ΔH/RT)_per_s": 12.2}}}, "species": [{"species": "Ta(tBu)F4", "name": "(tert-butyl)tetrafluorotantalum", "formula": "C4H9F4Ta", "spin": "singlet", "starts_relaxed": {"by the learned potential": 24, "by DFT, until clearly higher": 1}, "in_PBE0-D3(BJ)": {"bonds_to_the_centre": [{"ligand": "tBu", "count": 1, "distances_Å": {"Ta–C": 2.139}, "bond_order": 0.86, "relaxed_force_constant_N_per_m": 201, "ligand's_intrinsic_charge_e": -0.18}, {"ligand": "F", "count": 2, "distances_Å": {"Ta–F": 1.857}, "bond_order": 0.84, "relaxed_force_constant_N_per_m": 445, "ligand's_intrinsic_charge_e": -0.46}, {"ligand": "F", "count": 2, "distances_Å": {"Ta–F": 1.88}, "bond_order": 0.79, "relaxed_force_constant_N_per_m": 424, "ligand's_intrinsic_charge_e": -0.49}], "angles_degrees": {"C–Ta–F": [91, 94, 112, 113], "F–Ta–F": [89, 135, 175]}, "centre's_charge_e": {"intrinsic": 2.06, "Bader": 2.98}, "dipole_moment_D": 2.72, "highest_filled_level_eV": -8.17, "orbital_gap_eV": 6.09, "zero_point_energy_kJ_per_mol": 340.3, "entropy_at_298_K_J_per_mol_K": 462, "strongest_harmonic_infrared_bands_[cm⁻¹,km/mol]": [[644, 236], [684, 170], [710, 72], [3025, 81], [3136, 31]], "atoms_Å": "Ta 0.000 0.000 0.000; C 2.002 1.825 -1.220; C 1.874 0.317 -0.983; C 2.958 -0.165 -0.013; C 1.981 -0.432 -2.308; H 1.966 2.396 -0.292; H 2.968 2.025 -1.697; H 1.228 2.206 -1.890; H 2.888 -1.237 0.185; H 3.940 0.016 -0.466; H 2.930 0.365 0.940; H 1.892 -1.511 -2.178; H 1.217 -0.119 -3.020; H 2.961 -0.225 -2.754; F 0.054 -1.423 1.192; F -1.290 1.229 -0.523; F 0.503 1.153 1.398; F -0.639 -1.178 -1.315"}}, {"species": "TaHF4", "name": "tetrafluorohydridotantalum", "formula": "HF4Ta", "spin": "singlet", "starts_relaxed": {"by the learned potential": 16, "by DFT, until clearly higher": 3}, "in_PBE0-D3(BJ)": {"bonds_to_the_centre": [{"ligand": "H", "count": 1, "distances_Å": {"Ta–H": 1.739}, "bond_order": 0.87, "relaxed_force_constant_N_per_m": 226, "ligand's_intrinsic_charge_e": -0.2}, {"ligand": "F", "count": 2, "distances_Å": {"Ta–F": 1.866}, "bond_order": 0.83, "relaxed_force_constant_N_per_m": 464, "ligand's_intrinsic_charge_e": -0.46}, {"ligand": "F", "count": 2, "distances_Å": {"Ta–F": 1.841}, "bond_order": 0.87, "relaxed_force_constant_N_per_m": 496, "ligand's_intrinsic_charge_e": -0.44}], "angles_degrees": {"F–Ta–F": [93, 126, 166], "F–Ta–H": [83, 117]}, "centre's_charge_e": {"intrinsic": 2.01, "Bader": 3.01}, "dipole_moment_D": 0.17, "highest_filled_level_eV": -10.06, "orbital_gap_eV": 7.68, "zero_point_energy_kJ_per_mol": 43.2, "entropy_at_298_K_J_per_mol_K": 340, "strongest_harmonic_infrared_bands_[cm⁻¹,km/mol]": [[223, 20], [669, 298], [733, 31], [757, 193], [1976, 124]], "atoms_Å": "Ta 0.000 0.000 0.000; H -0.518 0.851 -1.426; F -0.108 1.696 0.771; F -1.320 -0.689 1.082; F 1.815 -0.125 0.281; F -0.030 -1.471 -1.148"}}, {"species": "Me2C=CH2", "name": "isobutene", "formula": "C4H8", "smiles": "C=C(C)C", "spin": "singlet"}], "run_times": ["search over shapes, conformers and spins, with the learned potential OrbMol-v2, 3 runs (6 to 18 atoms): 14 to 101 s each on 4 vCPUs (AMD EPYC, Intel Xeon).", "PBE0-D3(BJ) relaxations and vibrations, in the DFT code (18 atoms): 388 s on 8 vCPUs (AMD EPYC).", "single points in four functionals, with PBE0's charges and bond orders, in the DFT code, 2 runs (18 atoms): 235 to 239 s each on 8 vCPUs (AMD EPYC).", "PBE0-D3(BJ) relaxations and vibrations, in the DFT code, 2 runs (6 to 12 atoms): 16 to 268 s each on 4 vCPUs (AMD EPYC).", "single points in four functionals, with PBE0's charges and bond orders, in the DFT code, 2 runs (6 to 12 atoms): 53 to 64 s each on 4 vCPUs (AMD EPYC).", "PBE0 single points without and with spin–orbit coupling, in the DFT code, 2 runs (18 atoms): 24 to 26 s each on 8 vCPUs (AMD EPYC).", "CCSD(T) in a triple-zeta basis, and MP2 in a quadruple-zeta one, in the DFT code, 2 runs (18 atoms): 554 to 646 s each on 32 vCPUs (AMD EPYC).", "PBE0 single points without and with spin–orbit coupling, in the DFT code, 2 runs (6 to 12 atoms): 4 to 9 s each on 4 vCPUs (AMD EPYC).", "CCSD(T) in a triple-zeta basis, and MP2 in a quadruple-zeta one, in the DFT code, 2 runs (6 to 12 atoms): 16 to 41 s each on 8 vCPUs (AMD EPYC).", "search for the saddle point, with the learned potential OrbMol-v2 (18 atoms): 166 s on 4 vCPUs (Intel Xeon).", "PBE0-D3(BJ) saddle search and vibrations, in the DFT code (18 atoms): 311 s on 8 vCPUs (AMD EPYC)."]}